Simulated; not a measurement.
{"formula": "Y6CrGe2S14", "space_group": "P1", "property": "effective masses", "method": {"name": "r²SCAN without spin–orbit coupling or phonons, as the bare bands' conductivity masses, averaged over each edge's carriers at 300 K", "program": "The DFT code and BoltzTraP2 26.3.1", "known_error": "We have no test on magnets or on bands as narrow as its electrons' and holes', whose masses depend strongly on the functional, and whose real carriers often hop as small polarons."}, "notes": ["A carrier's mass is the harmonic mean over directions.", "The distance to the next band is the least at one k-point, among the states within 0.1 eV of the edge.", "The moments are held in their order, which a real crystal may have lost at 300 K. Another order, even of nearly the same energy, can halve or double a heavy mass.", "Values are capped at 50 mₑ. A heavier mass is only rough, and the interpolation's noise can make it far too light.", "The remaining notes are on the crystal's structure and ground state.", "r²SCAN can choose the wrong magnetic order, or give one to a crystal that really has none."], "caution": "Some of these results are doubtful; see the notes after them.", "values": {"electron_mass_mₑ": 8.1, "electron_masses_by_direction_mₑ": {"at 25° from a": 4.9, "at 8° from [110]": 7.3, "at 5° from the normal to the ab plane": 32}, "electron_density_of_states_mass_mₑ": 7.4, "effective_density_of_conduction_states_at_300_K_per_cm3": 5e+20, "distance_to_the_next_conduction_band_of_its_spin_eV": 0.01, "hole_mass_mₑ": 20, "hole_masses_by_direction_mₑ": {"at 20° from [1−11]": 10, "at 16° from b": 25, "at 26° from the normal to the bc plane": "over 50"}, "hole_density_of_states_mass_mₑ": 7.0, "effective_density_of_valence_states_at_300_K_per_cm3": 4.6e+20, "distance_to_the_next_valence_band_of_its_spin_eV": 1.26}, "structure": {"cell": {"a": 5.897, "b": 9.684, "c": 9.783, "alpha": 60.57, "beta": 89.49, "gamma": 89.98}, "sites": [["Y", "1a", 0, 0, 0], ["Y", "1a", 0.0007, 0.5028, 0.9211], ["Y", "1a", 0.492, 0.6438, 0.1419], ["Y", "1a", 0.4914, 0.7239, 0.5634], ["Y", "1a", 0.4941, 0.2177, 0.64], ["Y", "1a", 0.9953, 0.0859, 0.414], ["Cr", "1a", 0.8036, 0.865, 0.7743], ["Ge", "1a", 0.4229, 0.1938, 0.1124], ["Ge", "1a", 0.9138, 0.5305, 0.4463], ["S", "1a", 0.0387, 0.1076, 0.6816], ["S", "1a", 0.0411, 0.7663, 0.6316], ["S", "1a", 0.0559, 0.7067, 0.0396], ["S", "1a", 0.2629, 0.9568, 0.2553], ["S", "1a", 0.2636, 0.3434, 0.1999], ["S", "1a", 0.2673, 0.2852, 0.8769], ["S", "1a", 0.2864, 0.5266, 0.4508], ["S", "1a", 0.5565, 0.0167, 0.52], ["S", "1a", 0.5723, 0.9601, 0.923], ["S", "1a", 0.5731, 0.6222, 0.8788], ["S", "1a", 0.7563, 0.3838, 0.3554], ["S", "1a", 0.756, 0.7674, 0.3046], ["S", "1a", 0.7545, 0.4383, 0.6818], ["S", "1a", 0.7948, 0.1974, 0.1097]], "relaxed_in": "r²SCAN", "starting_structure": "a calculated one from the Materials Project"}, "ground_state": {"method": "r²SCAN", "program": "dft", "energy_above_hull_meV_per_atom": 16, "magnetic_order": "antiferromagnetic"}, "notes_on_the_results": {"notes": ["Holes: 10.2 mₑ at 20° from [1−11], 24.9 at 16° from b and 71 at 26° from the normal to the bc plane, with a harmonic mean of 19.7. Their density-of-states mass, with all bands and valleys, is 7.00 mₑ. At the edge's own wavevector, the next band of its spin lies 1.38 eV lower. Among the states within 0.1 eV of the edge, that vertical distance falls to about 1.26 eV.", "The gap of these bands, 0.62 eV, is well under HSE06's, 1.75, but HSE06 can overstate the gaps of such compounds, so either may be the nearer.", "The magnetic cell is twice as large as the crystal's primitive cell. That folds the bands, so the next band can be the same one, brought from another wavevector.", "The remaining notes are on the crystal's structure and ground state.", "Without a U, the gap in r²SCAN of a compound with moments on an open d shell can be several times too narrow."]}, "run_times": {"this_property": ["r²SCAN single point with band energies, 6 runs (46 atoms, 48 k-points, spin-polarised): from 70 s (bands at 1 k-point) to 10 min (bands at 320 k-points) on 16 vCPUs (AMD EPYC), summing to 42 min.", "BoltzTraP2, band interpolation and Boltzmann transport (46 atoms, 10 bands, 534 irreducible k-points): 7 s on 4 vCPUs (Intel Xeon).", "Together these used 11 vCPU-hours."]}}